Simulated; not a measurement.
{"material": "Fm-3m ThGe(100) on Fm-3m TaN(100)", "family": "joints between two conductors", "design": {"substrate": "TaN Fm-3m", "film": "ThGe", "fit": 1}, "method": "One abrupt interface between two stoichiometric slabs in vacuum, at 0 K, with the film strained to the substrate. Indices are on the axes of each space group's standard setting. Each crystal was relaxed beforehand in r²SCAN+rVV10 in VASP. The learned potential PET-MAD ranked its faces and endings, and with D3 chose the arrangement, and but for magnetic metals and some other magnets set the film's thinning and inner displacements and each slab's far face, which DFT holds as they are. r²SCAN+rVV10 in our DFT code (PAW, 480 eV, dipole correction) relaxed up to 6 Å on each side of the interface, and the same atoms of each slab alone, for up to three pairs of endings. The values are those of the pair with the highest work of separation less the cost of its two cuts, which is the potential's less what the bare slabs gain in DFT.", "check_against_measurements": {"summary": "The works were compared with published values for 30 pairs. The 6 pairs of solid elements, whose values rest on estimated surface energies, were 0.27 J/m² off (root mean square), but the 24 of a metal on a carbide, nitride or boride, mostly measured as liquid drops and then raised by 28% (the median by which the solid metals' calculated surface energies exceed their liquids' measured surface tensions), were 1.3 J/m² too high on average, and their differences hardly beat predicting none (1.15 against 1.26 J/m²). The work functions of 41 faces, nearly all of elements, were 0.31 eV off, and 0.11 eV too low on average. Works between other compounds, and the distance, are unchecked. About a fifth of the library was added after this comparison: most of its magnets, ordered alloys and semimetals, every crystal of over 24 atoms, and those with Pr, Nd or a noble gas.", "properties": {"work of separation": {"bar": "missed, with an error in a change of 1.18 J/m², against a bar of 0.45 and 1.44 for predicting no change", "least_change_taken_as_resolved": "1.45 J/m²"}, "contact potential": {"bar": "missed, with an error in a change of 0.41 eV, against a bar of 0.30 and 0.82 for predicting no change", "least_change_taken_as_resolved": "0.45 eV"}}}, "warnings": ["Nothing tests how far the two crystals would react in time, or whether this interface could be grown. Other faces, endings or oxygen contents can give very different values."], "substrate": {"formula": "TaN", "space_group": "Fm-3m", "lattice_lengths_A": [4.389, 4.389, 4.389], "face": "(100)", "cells_in_the_ending": 1, "outer_planes_before_relaxing": "TaN, TaN at 2.2 Å", "on_the_relaxed_bare_face": "each element's outermost atom lies at a depth of 0.0 Å for N and 0.4 Å for Ta", "bare_work_function_eV": 3.09}, "film": {"formula": "ThGe", "space_group": "Fm-3m", "lattice_lengths_A": [6.074, 6.074, 6.074], "face": "(100)", "cells_in_the_ending": 1, "outer_planes_before_relaxing": "ThGe, ThGe at 3.0 Å", "on_the_relaxed_bare_face": "each element's outermost atom lies at a depth of 0.0 Å for Ge and 0.1 Å for Th", "note": "The lattice lengths are the unstrained crystal's, and the bare levels the strained film's.", "bare_work_function_eV": 3.89}, "fit": "1 cell of ThGe(100) on 2 of TaN(100), with [01-1] along [001], in 19.3 Å² and 32 atoms; the film is strained by +2.2% and +2.2% in the plane and −0.3% along its normal", "values": {"work_of_separation_J_per_m2": 2.12, "shortest_distance_across_A": 2.46, "contact_potential_eV": 0.8}, "standard_errors": {}, "definitions": {"work_of_separation_J_per_m2": "The energy to part the interface into two relaxed slabs, with the film still strained.", "shortest_distance_across_A": "The shortest distance between an atom of the substrate and one of the film.", "contact_potential_eV": "The film's work function less the substrate's, on the bare faces that join."}, "search": ["the learned potential PET-MAD, with D3's dispersion, relaxed 32 placings, and has a work of separation of 1.85 J/m² for this one", "TaN ends, before relaxing and in one cell of its face, in TaN, TaN at 2.2 Å", "ThGe ends, before relaxing and in one cell of its face, in ThGe, ThGe at 3.0 Å"], "other_endings": [], "bonding": "shortest distance across 2.46 Å (Th–N, the film's atom first); contacts within 1.17 times their covalent radii and 0.7 Å of both atoms' shortest: Th–N 5.2 per nm² at 2.46 Å, Ge–Ta 15.6 per nm² at 3.00–3.23 Å", "structure": {"cell_A": [[3.103, 3.103, 0.0], [-3.103, 3.103, 0.0], [0.0, 0.0, 36.0]], "symbols": "Ta N Ta N Ta N Ta N Ta N Ta N Ta N Ta N Ta N Ta N Ta N Ta N Th Ge Th Ge Th Ge Th Ge", "substrate_atoms": 24, "positions_from_the_learned_potential_A": [[1.27, 1.45, 6.9], [2.83, 3.0, 6.54], [2.87, 3.02, 8.83], [1.31, 1.48, 9.08], [1.26, 1.46, 11.29], [2.8, 3.01, 11.08], [2.76, 3.18, 13.33], [1.39, 1.44, 13.57], [1.28, 1.52, 15.81], [2.94, 2.96, 15.6], [2.9, 3.06, 17.93], [-1.63, 4.49, 17.95], [1.27, 4.55, 6.9], [-0.28, 3.0, 6.54], [-0.24, 3.02, 8.83], [1.31, 4.58, 9.08], [1.26, 4.57, 11.29], [-0.3, 3.01, 11.08], [-0.1, 3.07, 13.33], [1.26, 4.83, 13.36], [1.39, 4.49, 15.45], [-0.28, 3.06, 15.59], [-0.1, 2.93, 17.94], [1.34, 4.6, 17.49], [1.54, 4.45, 29.3], [-1.56, 4.46, 29.46], [-1.56, 4.45, 26.38], [1.53, 4.46, 26.38], [1.53, 4.45, 23.39], [-1.57, 4.46, 23.4], [-1.64, 4.5, 20.45], [1.47, 4.49, 20.02]], "relaxed_positions_A": [[1.27, 1.45, 6.9], [2.83, 3.0, 6.54], [2.87, 3.02, 8.83], [1.31, 1.48, 9.08], [1.26, 1.46, 11.29], [2.8, 3.01, 11.08], [2.68, 3.03, 13.34], [1.28, 1.32, 13.53], [1.23, 1.46, 15.81], [2.88, 2.91, 15.57], [2.83, 3.04, 17.83], [-1.64, 4.41, 17.95], [1.27, 4.55, 6.9], [-0.28, 3.0, 6.54], [-0.24, 3.02, 8.83], [1.31, 4.58, 9.08], [1.26, 4.57, 11.29], [-0.3, 3.01, 11.08], [-0.1, 3.03, 13.33], [1.29, 4.77, 13.34], [1.32, 4.43, 15.43], [-0.33, 3.01, 15.55], [-0.13, 2.83, 17.85], [1.27, 4.54, 17.5], [1.53, 4.38, 29.34], [-1.57, 4.38, 29.5], [-1.57, 4.38, 26.42], [1.53, 4.38, 26.42], [1.54, 4.38, 23.42], [-1.57, 4.38, 23.42], [-1.64, 4.41, 20.41], [1.5, 4.39, 20.16]], "largest_force_eV_per_A": 0.053}, "run_times": ["structure search with the learned potential PET-MAD and D3 (32 atoms): 139 s on 16 vCPUs (Intel Xeon).", "r²SCAN+rVV10 relaxation of a slab in our DFT code, 3 runs (8 to 32 atoms): 24 to 252 s each on 16 vCPUs (Intel Xeon).", "r²SCAN+rVV10 single point of a slab in our DFT code, 3 runs (8 to 32 atoms): 16 to 57 s each on 16 vCPUs (Intel Xeon)."]}